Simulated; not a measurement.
{"formula": "Ti4Al2CN", "space_group": "P-3m1", "property": "surface energy and work function", "of": {"face": "(0 0 0 1)", "terminations": ["Al, with Ti at 2.24 Å and N at 3.38 Å beneath it as cut", "Ti, with C at 1.16 Å beneath it as cut"]}, "method": {"name": "r²SCAN on a slab", "program": "dft", "known_error": "In our r²SCAN tests, work functions were 0.2 eV too low on average and up to 0.7 (37 faces of 16 crystals), and five elements' mean surface energies within 21% of measurement; compounds' are untested."}, "notes": ["The surface stress is rough: in our test on one face of a metal, it went from 0.8 to 1.9 N/m with the mesh and the thickness.", "The cut breaks 38.0 Ti–Al (2.87 Å) bonds per nm², for the two new faces together.", "The slab's two sides differ, so its energy and stress are their means, and any pair of numbers is in the order of the terminations.", "The slab is bare and stoichiometric. A learned potential (PET-OMat) chose its cut and starting positions, from which r²SCAN relaxed it, with its middle held. A reconstruction may have been missed, and no other thickness was tried."], "values": {"mean_surface_energy_J_per_m2": 2.28, "work_function_eV": [3.99, 4.73], "mean_tensile_surface_stress_averaged_over_directions_N_per_m": 2.5, "outer_atoms_move_out_from_slab_middle_A": [{"Al": -0.01}, {"Ti": -0.01}]}, "structure": {"cell": {"a": 3.018, "c": 13.642}, "sites": [["Ti", "2d", "1/3", "2/3", 0.0851], ["Ti", "2d", "1/3", "2/3", 0.4159], ["Al", "2d", "1/3", "2/3", 0.748], ["C", "1a", 0, 0, 0], ["N", "1b", 0, 0, 0.5]], "relaxed_in": "r²SCAN", "starting_structure": "a calculated one from the Materials Project", "slab": {"atoms": 8, "thickness_A": 13.6, "surface_cell": {"a": 3.02, "b": 3.02, "gamma": 120.0}}}, "ground_state": {"method": "r²SCAN", "program": "dft", "energy_above_hull_meV_per_atom": 4, "magnetic_order": "none"}, "run_times": {"this_property": ["The learned potential PET-OMat, first guess at the structure, which DFT may not use (8 atoms): 13 s on 4 vCPUs (AMD EPYC).", "The learned potential PET-OMat, screening and relaxations of candidate slabs, 3 runs (at most 112 atoms): from 43 s (1 face) to 3.7 min (14 faces) on 16 vCPUs (AMD EPYC), summing to 5.2 min.", "r²SCAN relaxation in a fixed cell (8 atoms, 144 k-points, cell with vacuum, 5 steps): 22 s on 4 vCPUs (Intel Xeon Platinum 8375C).", "r²SCAN single point, 4 runs (8 atoms): from 16 s (1,620 k-points) to 1.9 min (1,872 k-points) on 4 vCPUs (Intel Xeon), summing to 4.2 min.", "r²SCAN single point, 2 runs (32 atoms, 72 k-points, cell with vacuum): 19 to 99 s each on 16 vCPUs.", "r²SCAN relaxation in a fixed cell, 2 runs (32 atoms, 36 k-points, cell with vacuum, 5 steps): 60 s to 2.1 min each on 16 vCPUs (Intel Xeon).", "Together these used 3.1 vCPU-hours.", "These runs were for 3 cuts of its faces together."]}}